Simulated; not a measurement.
{"material": "amorphous SiO₂/largely crystalline HfO₂ with an oxide layer of 75% Ti and 25% Be", "family": "dipole layers between amorphous silica and largely crystalline hafnia", "design": {"dopant": "Ti", "codopant": "Be", "share": 25}, "added_cations_1e14_per_cm2": {"Be": 1.81, "Ti": 5.44}, "method": "Learned potentials made this structure. NEP89 quenched the two films, and PET-MAD relaxed them, and then, with every mass set to 25 u, melted the middle of the stack at 5000 K, held it at 3200 K for 4.5 ps, cooled it to 1400 K in 9 ps and then to 100 K, and relaxed it. r²SCAN at 500 eV (PAW, Γ point, dipole correction) then relaxed it for up to 12 steps, towards 0.12 eV/Å. Atoms tagged 0 stayed where the potentials put them, and those tagged 2 moved as one body. The undoped stacks' and crystalline oxides' values were calculated beforehand in the DFT code, with the same PAW files. A threshold shift is the vacuum step of a blank, which is the same stack with a layer of HfO₂, less this stack's.", "check_against_measurements": "This method missed its check: for six elements, differences between mean shifts were 0.32 V off, where 0.25 was allowed and predicting no change gives 0.44. That supports a large change's direction, and not its size. The other quantities are unchecked. No measured shift was compared for Be. Measured with Ti alone, in other stacks: about +0.25 V for 1 nm of its oxide (Maeng et al., Applied Physics Letters 96, 082905, 2010).", "limits": "There is no silicon channel, gate metal or fixed charge, and the layer was put at the interface by hand. The potentials have no explicit long-range electrostatics. PET-MAD's energies favour large dipoles more than r²SCAN's do, so it probably exaggerates differences between layers. The slab's free faces can set its gap. The melt's height is fixed by an assumed volume for each oxide, which the added thickness mostly repeats.", "note": "This is one small glass. Its step scatters from glass to glass by 0.6 to 1.2 V, depending on the layer, so only the mean of many is a prediction. A state's shares are as the DFT code divides it among the atoms, and another division would give other shares.", "zero_of_the_shifts": "The blank only adds HfO₂ to HfO₂, which should shift nothing, yet its vacuum step lies 0.26 ± 0.05 V from that of the stack with no layer, for an unknown cause. So the zero of these shifts is unsure by about that much, and those from the blank were mostly more negative than the measured ones. This layer's mean shift is negative from the blank and positive from the stack with no layer, so the calculation doesn't show which way it moves a threshold.", "threshold_shift_of_all_cells_V": {"mean": -0.066, "standard_error": 0.066, "cells": 126, "mean_from_the_stack_with_no_layer": 0.199}, "r2SCAN": {"vacuum_step_hafnia_less_silica_eV": -1.407, "slab_gap_eV": 3.224, "highest_filled_state_shares": {"O": 0.95, "Si": 0.0, "Hf": 0.03, "Ti": 0.01, "Be": 0.0}, "lowest_empty_state_shares": {"O": 0.22, "Si": 0.0, "Hf": 0.04, "Ti": 0.73, "Be": 0.01}, "threshold_shift_V": 0.611, "largest_force_left_eV_per_angstrom": 0.111, "dopants": {"Be": {"effective_coordination_number": 3.31, "oxygen_bond_angstrom": 1.609, "share_of_its_oxygens_on_Si": 0.0, "share_of_its_oxygens_on_Hf": 0.71}, "Ti": {"effective_coordination_number": 4.4, "oxygen_bond_angstrom": 1.886, "share_of_its_oxygens_on_Si": 0.16, "share_of_its_oxygens_on_Hf": 0.76}}, "Si_O_Si_bridges": 46, "oxygens_on_one_Si": 4, "O_O_bonds": 0}, "structure_from_the_learned_potentials": {"cell_angstrom": [10.5, 10.5, 29.0], "elements": "O Si O O Si O O O Si O O O Si Si O O Si O O Si Si Si O O O O O O O Si Si O O Si O Si Si O Si O O O O O O O Si O O Si O Si O Si O Si O O O Si O O O Si O O Si Si O O O O O O Hf O O Hf O Hf O Hf O O Hf O O O O O O Hf O O Hf Hf O O Hf O Hf O O O O O O Hf Hf Hf O Hf O Hf Hf O Hf O O O O Hf O O O Hf Hf O O Hf O O O Hf O O Hf O O O Hf O O O Ti O O O O Be Ti Ti O O O O Ti O O Be Ti O Ti O O O", "tags": "1110100111100111100000000110110111001101000010001111101001101001000010112221222212112121221121211111221121111122211211221122122112221211122212211111111111111111111111", "positions_angstrom": [[1.526, 10.186, 14.668], [0.093, 9.93, 13.866], [7.361, 7.865, 10.697], [5.727, 4.44, 7.576], [6.93, 8.561, 12.126], [9.86, 3.636, 6.177], [4.069, 10.345, 7.915], [9.597, 8.883, 10.778], [0.684, 1.907, 12.167], [6.744, 3.773, 9.846], [5.41, 8.228, 12.563], [3.89, 1.062, 5.573], [5.192, 7.603, 6.361], [6.208, 1.019, 11.222], [0.877, 4.89, 10.255], [3.194, 5.807, 9.436], [1.61, 6.156, 9.549], [2.062, 2.992, 5.926], [9.553, 6.292, 6.335], [6.739, 4.906, 8.734], [4.602, 10.347, 6.37], [10.162, 10.208, 6.803], [0.714, 2.523, 8.113], [4.682, 3.587, 5.489], [3.867, 2.398, 7.831], [10.192, 6.318, 12.072], [2.274, 1.618, 12.611], [0.279, 1.008, 6.005], [8.885, 2.272, 9.354], [8.425, 8.549, 9.67], [3.622, 2.554, 6.212], [1.298, 7.494, 10.447], [4.873, 1.338, 12.115], [0.124, 7.842, 11.549], [6.201, 0.14, 6.538], [4.479, 6.776, 9.204], [3.986, 8.303, 11.802], [0.498, 1.518, 10.604], [4.22, 1.172, 8.857], [3.155, 1.19, 10.092], [7.399, 4.626, 5.601], [4.439, 8.884, 5.663], [8.222, 4.952, 8.048], [5.248, 6.187, 5.566], [5.668, 1.112, 9.656], [1.017, 6.368, 8.042], [5.783, 4.693, 5.984], [9.318, 7.638, 8.67], [9.897, 4.781, 15.448], [10.378, 4.779, 11.533], [3.282, 9.762, 11.901], [3.395, 0.847, 11.667], [0.491, 8.722, 12.843], [8.778, 4.847, 6.501], [6.878, 10.135, 11.676], [7.301, 9.563, 7.04], [8.658, 9.953, 6.262], [0.42, 3.496, 12.431], [7.844, 8.138, 13.381], [10.303, 7.266, 7.426], [7.399, 2.066, 11.544], [10.142, 0.188, 8.357], [4.367, 7.405, 7.731], [8.043, 3.082, 10.477], [7.586, 9.566, 8.643], [0.325, 8.695, 6.772], [10.347, 1.604, 9.124], [0.586, 2.57, 6.497], [8.901, 4.272, 11.125], [6.732, 8.081, 6.638], [10.338, 0.865, 13.075], [4.277, 7.993, 10.246], [8.797, 9.476, 21.497], [5.298, 6.753, 21.696], [1.799, 8.227, 23.082], [7.058, 8.148, 19.631], [3.54, 1.831, 23.506], [0.045, 0.391, 21.976], [5.291, 4.224, 21.5], [0.045, 5.64, 21.983], [2.122, 5.409, 14.284], [5.3, 8.226, 23.086], [3.316, 5.74, 16.558], [10.406, 2.832, 19.308], [7.046, 0.389, 21.983], [3.474, 0.113, 19.7], [7.044, 1.829, 23.511], [5.329, 2.779, 17.672], [0.048, 9.522, 23.449], [1.796, 6.752, 21.694], [7.612, 6.513, 15.992], [8.771, 4.097, 19.392], [1.795, 1.503, 21.69], [4.891, 5.604, 14.385], [8.792, 2.976, 23.087], [1.714, 9.035, 19.367], [1.218, 10.063, 17.618], [5.265, 7.947, 17.638], [7.069, 1.53, 18.232], [8.337, 3.191, 17.536], [1.792, 2.975, 23.083], [7.051, 9.522, 23.459], [3.21, 0.49, 16.395], [1.02, 7.629, 15.621], [3.548, 7.083, 23.506], [8.346, 8.426, 17.482], [3.539, 5.438, 19.615], [5.346, 4.089, 19.385], [4.889, 4.329, 15.918], [1.119, 5.676, 15.933], [0.044, 1.828, 23.507], [3.546, 5.64, 21.981], [8.797, 6.753, 21.695], [3.764, 1.461, 18.187], [0.183, 1.332, 17.854], [8.795, 1.506, 21.694], [1.729, 3.961, 19.368], [0.018, 7.873, 19.232], [3.55, 9.525, 23.457], [0.049, 7.08, 23.51], [7.02, 2.859, 19.716], [8.835, 9.347, 19.226], [5.303, 9.474, 21.501], [5.296, 1.502, 21.697], [7.038, 5.435, 19.814], [8.799, 8.226, 23.084], [7.045, 5.638, 21.984], [10.491, 5.287, 19.987], [5.506, 5.404, 17.756], [3.545, 0.389, 21.98], [7.036, 4.271, 23.46], [1.802, 9.474, 21.496], [3.692, 8.048, 19.705], [5.292, 2.977, 23.085], [7.14, 0.166, 19.837], [0.103, 0.014, 19.788], [5.327, 9.26, 19.406], [8.786, 4.226, 21.502], [7.05, 7.079, 23.511], [1.792, 4.224, 21.5], [7.172, 6.842, 18.078], [0.038, 4.271, 23.457], [3.541, 4.274, 23.458], [3.679, 2.946, 19.67], [2.091, 9.003, 16.128], [3.102, 7.239, 12.608], [5.471, 0.228, 17.97], [3.736, 8.308, 15.413], [5.964, 6.162, 9.38], [5.129, 8.564, 16.119], [8.293, 4.695, 16.21], [7.981, 8.351, 15.264], [2.435, 7.942, 17.72], [3.493, 2.952, 15.4], [8.938, 5.681, 18.046], [6.426, 9.087, 15.528], [2.312, 1.54, 15.217], [0.729, 1.892, 15.944], [6.816, 3.95, 15.482], [10.463, 6.292, 18.768], [3.777, 6.71, 18.181], [9.427, 9.561, 14.914], [3.452, 6.613, 14.293], [8.803, 0.523, 17.893], [1.157, 5.379, 17.958], [1.962, 2.398, 18.061]]}, "structure_after_r2SCAN": {"cell_angstrom": [10.5, 10.5, 29.0], "elements": "O Si O O Si O O O Si O O O Si Si O O Si O O Si Si Si O O O O O O O Si Si O O Si O Si Si O Si O O O O O O O Si O O Si O Si O Si O Si O O O Si O O O Si O O Si Si O O O O O O Hf O O Hf O Hf O Hf O O Hf O O O O O O Hf O O Hf Hf O O Hf O Hf O O O O O O Hf Hf Hf O Hf O Hf Hf O Hf O O O O Hf O O O Hf Hf O O Hf O O O Hf O O Hf O O O Hf O O O Ti O O O O Be Ti Ti O O O O Ti O O Be Ti O Ti O O O", "tags": "1110100111100111100000000110110111001101000010001111101001101001000010112221222212112121221121211111221121111122211211221122122112221211122212211111111111111111111111", "positions_angstrom": [[1.65, 10.214, 14.478], [0.189, 9.969, 13.751], [7.35, 7.847, 10.639], [5.727, 4.44, 7.576], [6.947, 8.556, 12.059], [9.86, 3.636, 6.177], [4.069, 10.345, 7.915], [9.574, 8.912, 10.752], [0.714, 1.957, 12.135], [6.751, 3.772, 9.844], [5.446, 8.197, 12.536], [3.89, 1.062, 5.573], [5.192, 7.603, 6.361], [6.221, 1.036, 11.204], [0.88, 4.902, 10.24], [3.197, 5.817, 9.451], [1.613, 6.164, 9.538], [2.062, 2.992, 5.926], [9.553, 6.292, 6.335], [6.739, 4.906, 8.734], [4.602, 10.347, 6.37], [10.162, 10.208, 6.803], [0.714, 2.523, 8.113], [4.682, 3.587, 5.489], [3.867, 2.398, 7.831], [10.195, 6.349, 12.038], [2.314, 1.658, 12.59], [0.279, 1.008, 6.005], [8.888, 2.269, 9.354], [8.421, 8.55, 9.646], [3.622, 2.554, 6.212], [1.284, 7.519, 10.388], [4.902, 1.397, 12.107], [0.12, 7.864, 11.487], [6.201, 0.14, 6.538], [4.479, 6.776, 9.204], [4.026, 8.328, 11.759], [0.536, 1.543, 10.585], [4.22, 1.172, 8.857], [3.157, 1.208, 10.086], [7.399, 4.626, 5.601], [4.439, 8.884, 5.663], [8.222, 4.952, 8.048], [5.248, 6.187, 5.566], [5.669, 1.124, 9.646], [1.017, 6.368, 8.042], [5.783, 4.693, 5.984], [9.318, 7.638, 8.67], [10.029, 4.848, 15.092], [10.387, 4.806, 11.517], [3.36, 9.801, 11.899], [3.44, 0.879, 11.647], [0.552, 8.771, 12.729], [8.778, 4.847, 6.501], [6.856, 10.13, 11.63], [7.301, 9.563, 7.04], [8.658, 9.953, 6.262], [0.453, 3.532, 12.411], [7.963, 8.151, 13.231], [10.303, 7.266, 7.426], [7.422, 2.063, 11.534], [10.142, 0.188, 8.357], [4.367, 7.405, 7.731], [8.053, 3.092, 10.474], [7.586, 9.566, 8.643], [0.325, 8.695, 6.772], [10.347, 1.604, 9.124], [0.586, 2.57, 6.497], [8.917, 4.277, 11.12], [6.732, 8.081, 6.638], [10.366, 0.908, 13.016], [4.31, 8.035, 10.205], [9.018, 9.524, 21.185], [5.519, 6.802, 21.384], [2.02, 8.276, 22.77], [7.257, 8.196, 19.362], [3.761, 1.88, 23.194], [0.266, 0.439, 21.664], [5.512, 4.272, 21.188], [0.266, 5.688, 21.671], [2.316, 5.309, 14.057], [5.521, 8.275, 22.775], [3.521, 5.816, 16.235], [10.602, 2.87, 19.02], [7.267, 0.438, 21.671], [3.703, 0.148, 19.37], [7.265, 1.877, 23.199], [5.553, 2.831, 17.371], [0.269, 9.571, 23.137], [2.017, 6.801, 21.382], [7.72, 6.554, 15.749], [8.995, 4.146, 19.084], [2.016, 1.552, 21.378], [5.066, 5.58, 14.082], [9.013, 3.024, 22.775], [1.914, 9.065, 19.074], [1.412, 10.078, 17.334], [5.471, 7.995, 17.366], [7.289, 1.581, 17.92], [8.534, 3.262, 17.233], [2.013, 3.023, 22.772], [7.272, 9.571, 23.148], [3.401, 0.477, 16.107], [1.256, 7.621, 15.311], [3.769, 7.131, 23.194], [8.548, 8.448, 17.224], [3.727, 5.467, 19.321], [5.56, 4.109, 19.091], [5.08, 4.364, 15.65], [1.265, 5.68, 15.631], [0.266, 1.876, 23.195], [3.767, 5.688, 21.669], [9.018, 6.802, 21.383], [3.99, 1.506, 17.847], [0.405, 1.356, 17.596], [9.016, 1.554, 21.382], [1.938, 3.994, 19.07], [0.223, 7.902, 18.944], [3.771, 9.574, 23.146], [0.27, 7.129, 23.198], [7.243, 2.898, 19.414], [9.034, 9.397, 18.937], [5.524, 9.522, 21.189], [5.517, 1.55, 21.385], [7.261, 5.476, 19.505], [9.02, 8.275, 22.772], [7.266, 5.687, 21.672], [10.714, 5.331, 19.675], [5.679, 5.456, 17.492], [3.766, 0.438, 21.668], [7.257, 4.32, 23.149], [2.023, 9.523, 21.185], [3.922, 8.063, 19.415], [5.513, 3.026, 22.774], [7.346, 0.216, 19.525], [0.324, 0.06, 19.488], [5.534, 9.32, 19.101], [9.008, 4.274, 21.191], [7.271, 7.128, 23.2], [2.014, 4.272, 21.188], [7.365, 6.872, 17.834], [0.259, 4.32, 23.145], [3.762, 4.323, 23.146], [3.911, 2.972, 19.358], [2.304, 9.02, 15.863], [3.104, 7.259, 12.496], [5.696, 0.282, 17.66], [3.945, 8.341, 15.168], [5.955, 6.151, 9.382], [5.311, 8.634, 15.87], [8.454, 4.741, 15.905], [8.119, 8.399, 15.091], [2.611, 7.956, 17.454], [3.699, 2.954, 15.232], [9.16, 5.746, 17.746], [6.596, 9.205, 15.317], [2.497, 1.572, 14.948], [0.937, 1.959, 15.681], [6.998, 3.976, 15.188], [10.668, 6.334, 18.461], [3.991, 6.754, 17.912], [9.554, 9.599, 14.816], [3.615, 6.58, 14.127], [9.018, 0.57, 17.612], [1.356, 5.381, 17.638], [2.164, 2.409, 17.81]]}, "run_times": ["melt and quench of 2 cells with the learned potential PET-MAD, 64 runs (166 atoms): 2,324 to 5,666 s each on 4 vCPUs (AMD EPYC, Intel Xeon).", "r²SCAN relaxation, 128 runs (166 atoms): 115 to 806 s each on 16 vCPUs (AMD EPYC, Intel Xeon).", "HSE06 single point, 4 runs (166 atoms): 637 to 804 s each on 16 vCPUs (AMD EPYC, Intel Xeon)."]}